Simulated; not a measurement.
{"material": "amorphous Mg₀.₇Hf₀.₃O₀.₉₅N₀.₂₄ on 4H-SiC", "family": "amorphous insulators on GaN and silicon carbide", "design": {"channel": "4H-SiC", "host": "Mg", "guest": "Hf", "share": 0.3, "nitrogen": 0.2}, "what": "one cell of amorphous Mg₀.₇Hf₀.₃O₀.₉₅N₀.₂₄", "formula": "Hf17Mg40N14O53", "method": "Quenched from the melt with the learned potential PET-MAD, which also gave the vibrations, and relaxed with its cell in r²SCAN (our DFT code). The gap with vibrations is from one snapshot, so its difference from the gap at rest is noisy. A gap is at Γ. It passes over one filled level for every 20 anions, and up to as many empty ones that are spread over fewer than ten atoms. The optical permittivity is from r²SCAN in VASP.", "check_against_measurements": {"summary": "Barriers for holes were compared with 18 photoemission values from three groups, mostly of simple oxides on GaN. A change of insulator within one group's values was 0.63 eV off, against 1.03 eV for predicting no change, but among the metal oxides alone it was hardly better than predicting no change. Barriers for electrons failed the same check (1.6 eV off, no better than no change), and oxynitrides, the interface's own dipole and the other properties are unchecked.", "properties": {"barrier for holes": {"bar": "missed, with an error in a change of 0.63 eV, where 0.5 was allowed and predicting no change gives 1.03", "least_change_taken_as_resolved": "0.65 eV"}}, "failed": {"barrier for electrons": "an error in a change of 1.63 eV, against a bar of 0.50 and 1.60 for predicting no change"}}, "known_limit": "Against 12 measured cases on GaN and SiC, ten of this method's conduction edges were within about 0.8 eV, as often high as low. MgO's was about 3 eV too low, and that of an oxide of Al and Ti 1.5 eV too high. So a change in the barrier for electrons between insulators was no better than predicting none.", "caveats": ["By our own rule, a cell is partly crystallised if its cations' strongest Bragg peak is over half a perfect crystal's. Glassy ones have 0.15 to 0.4 of it, and some lie between.", "The hybrid's gaps of these glasses can miss those of real films by about 2 eV either way. Silica's is 9.9 eV against a measured 8.9 (Afanas'ev and Stesmans, 2000), and MgO's barriers on GaN are 2.3 eV for holes and 0.1 for electrons, against a measured 1.2 and 2.8 (Supardan and colleagues, 2019)."], "quench_ps": 13.8, "partly_crystallised": false, "density_g_cm3": 5.458, "optical_permittivity_zz": 3.648, "gap_ev": {"r2scan": 2.931, "hse06": 3.694, "dielectric_dependent_pbe0": 4.604, "dielectric_dependent_pbe0_with_vibrations": 4.385}, "cations": {"Hf": {"anions_around": 5.706, "median_bond_angstrom": 2.105}, "Mg": {"anions_around": 4.625, "median_bond_angstrom": 2.051}}, "largest_force_left_ev_angstrom": 0.043, "structure_from_learned_potential": {"lattice_angstrom": [[11.542, 0.0, 0.0], [0.0, 11.542, 0.0], [0.0, 0.0, 11.542]], "sites_fractional": [["Hf", 0.6655, 0.4171, 0.141], ["Mg", 0.2305, 0.5247, 0.6103], ["O", 0.8033, 0.8318, 0.2003], ["Hf", 0.2487, 0.5365, 0.3416], ["N", 0.5677, 0.4593, 0.2758], ["O", 0.4916, 0.0144, 0.4948], ["O", 0.3501, 0.5727, 0.4835], ["Mg", 0.5316, 0.6063, 0.651], ["Mg", 0.4736, 0.3206, 0.339], ["O", 0.2645, 0.7595, 0.1019], ["Mg", 0.6472, 0.0975, 0.5107], ["O", 0.8212, 0.1139, 0.5404], ["Hf", 0.3141, 0.7163, 0.7724], ["N", 0.636, 0.228, 0.6542], ["N", 0.986, 0.3313, 0.327], ["N", 0.1363, 0.0426, 0.9575], ["Mg", 0.4096, 0.4668, 0.1559], ["Mg", 0.4385, 0.3941, 0.6616], ["N", 0.2985, 0.8855, 0.7838], ["Mg", 0.3455, 0.7679, 0.2649], ["O", 0.2357, 0.2765, 0.8549], ["O", 0.0552, 0.8794, 0.195], ["O", 0.4233, 0.9216, 0.2485], ["O", 0.4643, 0.1757, 0.2262], ["Mg", 0.5667, 0.8017, 0.7904], ["Mg", 0.1781, 0.0814, 0.5382], ["O", 0.6174, 0.0421, 0.1078], ["O", 0.1344, 0.5418, 0.2046], ["Hf", 0.634, 0.1431, 0.2536], ["O", 0.0352, 0.0253, 0.4726], ["O", 0.8458, 0.8546, 0.4714], ["Hf", 0.81, 0.8958, 0.8158], ["Mg", 0.5453, 0.893, 0.3743], ["Mg", 0.4112, 0.9276, 0.6263], ["O", 0.9838, 0.255, 0.0823], ["Mg", 0.2074, 0.4626, 0.8584], ["O", 0.3912, 0.6051, 0.2522], ["O", 0.5971, 0.7647, 0.0791], ["Mg", 0.6379, 0.3608, 0.8073], ["Mg", 0.6983, 0.901, 0.0825], ["O", 0.2009, 0.7189, 0.3494], ["O", 0.0137, 0.6871, 0.078], ["Mg", 0.8517, 0.2322, 0.9719], ["Hf", 0.8094, 0.6914, 0.4743], ["O", 0.8529, 0.3396, 0.5268], ["Hf", 0.9698, 0.4574, 0.4473], ["O", 0.4138, 0.0803, 0.7105], ["Mg", 0.161, 0.271, 0.697], ["O", 0.3645, 0.5394, 0.7262], ["Mg", 0.8249, 0.9414, 0.3261], ["N", 0.4492, 0.1381, 0.9455], ["O", 0.607, 0.2353, 0.4061], ["Mg", 0.0939, 0.3789, 0.1615], ["Mg", 0.1634, 0.8893, 0.6658], ["O", 0.3141, 0.3074, 0.5998], ["Hf", 0.8079, 0.2172, 0.7006], ["O", 0.6433, 0.952, 0.7886], ["O", 0.2322, 0.2681, 0.0877], ["O", 0.8648, 0.0474, 0.7402], ["Hf", 0.9498, 0.1922, 0.4488], ["Hf", 0.1066, 0.2174, 0.9668], ["Mg", 0.4538, 0.5248, 0.8779], ["O", 0.2663, 0.9245, 0.5224], ["Mg", 0.4469, 0.0369, 0.1121], ["O", 0.9252, 0.6066, 0.3647], ["Mg", 0.2234, 0.3103, 0.455], ["Hf", 0.1948, 0.9365, 0.0912], ["O", 0.4663, 0.3527, 0.8224], ["O", 0.711, 0.2125, 0.8772], ["Mg", 0.9162, 0.9626, 0.5826], ["O", 0.9225, 0.5835, 0.838], ["N", 0.3199, 0.4962, 0.9993], ["O", 0.6948, 0.6574, 0.6017], ["O", 0.838, 0.9211, 0.9789], ["N", 0.9786, 0.8468, 0.7271], ["O", 0.1652, 0.0741, 0.7091], ["N", 0.7345, 0.2498, 0.1446], ["O", 0.4609, 0.7622, 0.6622], ["O", 0.1673, 0.6516, 0.8675], ["O", 0.4518, 0.759, 0.4102], ["Mg", 0.9313, 0.833, 0.0899], ["Mg", 0.0548, 0.6996, 0.2554], ["O", 0.4596, 0.7045, 0.8922], ["Mg", 0.2883, 0.2054, 0.2399], ["Mg", 0.9738, 0.4139, 0.8098], ["Mg", 0.4106, 0.1631, 0.5632], ["O", 0.0691, 0.4581, 0.9862], ["O", 0.7311, 0.7381, 0.8309], ["O", 0.5491, 0.4727, 0.5362], ["Mg", 0.6689, 0.3477, 0.5196], ["Mg", 0.0668, 0.0048, 0.3056], ["O", 0.5277, 0.3655, 0.0478], ["O", 0.2163, 0.0447, 0.2257], ["O", 0.1392, 0.472, 0.4712], ["O", 0.6739, 0.0058, 0.3523], ["O", 0.9125, 0.0907, 0.2982], ["Mg", 0.025, 0.0534, 0.8043], ["O", 0.6733, 0.6755, 0.3628], ["Mg", 0.9204, 0.5643, 0.0104], ["Mg", 0.8931, 0.2351, 0.2135], ["Hf", 0.0358, 0.6771, 0.7244], ["Mg", 0.6097, 0.1876, 0.0114], ["O", 0.1147, 0.4469, 0.7188], ["N", 0.7546, 0.5543, 0.0765], ["Mg", 0.3442, 0.0014, 0.3797], ["N", 0.6169, 0.5378, 0.8085], ["Hf", 0.3062, 0.043, 0.85], ["O", 0.9174, 0.6025, 0.5997], ["Hf", 0.1822, 0.6088, 0.0422], ["Hf", 0.5136, 0.5891, 0.3916], ["Mg", 0.4302, 0.7893, 0.0335], ["Hf", 0.7709, 0.5779, 0.7413], ["N", 0.1878, 0.7043, 0.639], ["N", 0.9784, 0.2339, 0.8364], ["O", 0.2916, 0.1534, 0.4262], ["O", 0.3506, 0.9433, 0.0112], ["O", 0.8075, 0.3966, 0.7496], ["Hf", 0.3795, 0.2966, 0.962], ["N", 0.3082, 0.3736, 0.3025], ["Mg", 0.5648, 0.1121, 0.7859], ["O", 0.0872, 0.239, 0.5424], ["Mg", 0.6501, 0.6466, 0.9598], ["Mg", 0.7119, 0.6865, 0.1941], ["Mg", 0.2917, 0.7476, 0.496]]}, "structure_after_r2scan": {"lattice_angstrom": [[11.41, 0.091, 0.132], [0.091, 11.557, 0.05], [0.132, 0.05, 11.657]], "sites_fractional": [["Hf", 0.6657, 0.4149, 0.141], ["Mg", 0.2342, 0.5229, 0.6089], ["O", 0.8004, 0.8297, 0.1971], ["Hf", 0.2462, 0.5382, 0.3411], ["N", 0.5705, 0.4581, 0.2786], ["O", 0.4953, 0.0093, 0.4965], ["O", 0.3478, 0.5707, 0.4804], ["Mg", 0.5327, 0.6048, 0.6517], ["Mg", 0.4719, 0.3195, 0.337], ["O", 0.2613, 0.76, 0.1025], ["Mg", 0.6501, 0.0923, 0.5089], ["O", 0.8209, 0.1122, 0.542], ["Hf", 0.3143, 0.7164, 0.7716], ["N", 0.6333, 0.2306, 0.6558], ["N", 0.9906, 0.3291, 0.3279], ["N", 0.1346, 0.0444, 0.9589], ["Mg", 0.4064, 0.4666, 0.1556], ["Mg", 0.4428, 0.3899, 0.6639], ["N", 0.2967, 0.8855, 0.7837], ["Mg", 0.3445, 0.7693, 0.2652], ["O", 0.2362, 0.2814, 0.8564], ["O", 0.0511, 0.8813, 0.1962], ["O", 0.4271, 0.9216, 0.2508], ["O", 0.4633, 0.1764, 0.225], ["Mg", 0.5689, 0.8007, 0.7883], ["Mg", 0.1797, 0.0832, 0.5415], ["O", 0.6184, 0.0413, 0.1086], ["O", 0.1346, 0.5447, 0.2041], ["Hf", 0.6327, 0.1385, 0.2534], ["O", 0.0395, 0.0264, 0.4745], ["O", 0.8505, 0.8533, 0.4667], ["Hf", 0.8111, 0.8968, 0.8147], ["Mg", 0.5517, 0.8833, 0.3736], ["Mg", 0.4114, 0.9262, 0.6271], ["O", 0.9828, 0.26, 0.0842], ["Mg", 0.2058, 0.4647, 0.8583], ["O", 0.3924, 0.6054, 0.2519], ["O", 0.5951, 0.7629, 0.0768], ["Mg", 0.639, 0.363, 0.8101], ["Mg", 0.696, 0.898, 0.08], ["O", 0.1959, 0.7208, 0.3493], ["O", 0.0111, 0.689, 0.076], ["Mg", 0.8505, 0.2344, 0.976], ["Hf", 0.8091, 0.6922, 0.4728], ["O", 0.8496, 0.3379, 0.5232], ["Hf", 0.9678, 0.4555, 0.447], ["O", 0.4129, 0.0807, 0.7093], ["Mg", 0.1626, 0.2721, 0.6984], ["O", 0.3678, 0.5396, 0.7248], ["Mg", 0.8287, 0.9376, 0.3202], ["N", 0.45, 0.1375, 0.9453], ["O", 0.6024, 0.23, 0.4075], ["Mg", 0.0954, 0.3812, 0.1622], ["Mg", 0.1613, 0.8903, 0.668], ["O", 0.3165, 0.3098, 0.5985], ["Hf", 0.8054, 0.2182, 0.7004], ["O", 0.6428, 0.9525, 0.7839], ["O", 0.2325, 0.2683, 0.0885], ["O", 0.8658, 0.0507, 0.7425], ["Hf", 0.9513, 0.1911, 0.4497], ["Hf", 0.1061, 0.2211, 0.9686], ["Mg", 0.4531, 0.5254, 0.8773], ["O", 0.2665, 0.925, 0.5253], ["Mg", 0.4455, 0.0358, 0.1136], ["O", 0.9211, 0.6023, 0.3624], ["Mg", 0.2235, 0.3112, 0.4561], ["Hf", 0.1929, 0.9398, 0.0917], ["O", 0.467, 0.3551, 0.8251], ["O", 0.7122, 0.2167, 0.8792], ["Mg", 0.9161, 0.9603, 0.5804], ["O", 0.9218, 0.5809, 0.8367], ["N", 0.3202, 0.4967, 0.9991], ["O", 0.6952, 0.6588, 0.6015], ["O", 0.8381, 0.9216, 0.9759], ["N", 0.9752, 0.844, 0.722], ["O", 0.1652, 0.077, 0.7117], ["N", 0.7352, 0.2466, 0.1457], ["O", 0.4642, 0.7619, 0.6631], ["O", 0.1662, 0.6516, 0.8665], ["O", 0.4462, 0.7582, 0.4105], ["Mg", 0.9313, 0.8361, 0.0879], ["Mg", 0.0526, 0.7011, 0.2526], ["O", 0.4584, 0.7046, 0.8916], ["Mg", 0.2864, 0.206, 0.241], ["Mg", 0.9718, 0.4128, 0.8075], ["Mg", 0.4158, 0.1637, 0.5623], ["O", 0.0705, 0.4604, 0.9888], ["O", 0.7332, 0.7385, 0.8308], ["O", 0.5515, 0.4743, 0.5365], ["Mg", 0.6671, 0.3442, 0.516], ["Mg", 0.0701, 0.0016, 0.3099], ["O", 0.5269, 0.3647, 0.0508], ["O", 0.2156, 0.0464, 0.2234], ["O", 0.1373, 0.4729, 0.4722], ["O", 0.6763, 0.0024, 0.351], ["O", 0.9147, 0.0894, 0.3016], ["Mg", 0.0234, 0.0608, 0.8085], ["O", 0.67, 0.6832, 0.3637], ["Mg", 0.9217, 0.5655, 0.0084], ["Mg", 0.8949, 0.234, 0.217], ["Hf", 0.0359, 0.6744, 0.7218], ["Mg", 0.6087, 0.1862, 0.0127], ["O", 0.1161, 0.4488, 0.7193], ["N", 0.7533, 0.5519, 0.0753], ["Mg", 0.3519, 0.0006, 0.3858], ["N", 0.618, 0.5392, 0.809], ["Hf", 0.3054, 0.0409, 0.8492], ["O", 0.9204, 0.6027, 0.5968], ["Hf", 0.1821, 0.6106, 0.0408], ["Hf", 0.5124, 0.5884, 0.3925], ["Mg", 0.4279, 0.7875, 0.0318], ["Hf", 0.7721, 0.5787, 0.7389], ["N", 0.1903, 0.7038, 0.6392], ["N", 0.9791, 0.2368, 0.8403], ["O", 0.2948, 0.1536, 0.4281], ["O", 0.3513, 0.9431, 0.012], ["O", 0.8086, 0.3969, 0.7449], ["Hf", 0.3786, 0.2968, 0.9637], ["N", 0.3059, 0.3745, 0.3008], ["Mg", 0.5617, 0.1138, 0.7867], ["O", 0.0855, 0.24, 0.5458], ["Mg", 0.6502, 0.6459, 0.9586], ["Mg", 0.7106, 0.6842, 0.1933], ["Mg", 0.2862, 0.7491, 0.4937]]}, "run_times": ["r²SCAN and HSE06 on the channel's crystal in our DFT code (8 atoms): 8 s on 16 vCPUs (Intel Xeon).", "melt, quench and vibrations of the glass with PET-MAD, 6 runs (124 atoms): 1,098 to 3,305 s each on 4 vCPUs (AMD EPYC, Intel Xeon).", "r²SCAN relaxation of the glass in our DFT code, 6 runs (124 atoms): 151 to 532 s each on 16 vCPUs (AMD EPYC, Intel Xeon).", "levels of the glass in our DFT code, once with HSE06 and twice with dielectric-dependent PBE0, 6 runs (124 atoms): 414 to 1,135 s each on 16 vCPUs (AMD EPYC, Intel Xeon).", "melt and quench of the insulator on the channel with PET-MAD, 10 runs (288 atoms): 795 to 2,026 s each on 16 vCPUs (AMD EPYC, Intel Xeon).", "r²SCAN relaxation of the stack in our DFT code, 10 runs (384 atoms): 211 to 414 s each on 16 vCPUs (AMD EPYC, Intel Xeon)."]}